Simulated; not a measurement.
{"formula": "Sr2RuO5", "space_group": "Pnma", "property": "electric field gradients and quadrupole couplings", "method": {"name": "r²SCAN", "program": "dft", "known_error": "In our tests on 74 crystals, none a known magnet or with a U, 83 quadrupole couplings lay typically 10% from the measured ones, but small ones can be far off, and in four salts with nearly degenerate d orbitals Fe's Mössbauer splittings were mostly 1.6 to 3 times too large."}, "notes": ["The gradients are for atoms at rest. Vzz is the tensor's principal value of largest size. A coupling is the size of eQVzz/h, for the isotope's tabulated quadrupole moment Q (Stone, IAEA, INDC(NDS)-0833, 2021). A site's number counts its element's sites in the structure's order.", "The remaining notes are on the crystal's structure and ground state.", "r²SCAN can choose the wrong magnetic order, or give one to a crystal that really has none."], "caution": "Some of these results are doubtful; see the notes after them.", "structure": {"cell": {"a": 7.058, "b": 5.542, "c": 10.857}, "sites": [["Sr", "4c", 0.0351, 0.25, 0.2062], ["Sr", "4c", 0.3136, 0.25, 0.9167], ["Ru", "4c", 0.3091, 0.25, 0.5638], ["O", "4a", 0, 0, 0], ["O", "4c", 0.2266, 0.25, 0.3971], ["O", "4c", 0.4657, 0.25, 0.6987], ["O", "8d", 0.1504, 0.0056, 0.6144]], "relaxed_in": "r²SCAN", "starting_structure": "a calculated one from the Alexandria database"}, "values": {"sites": {"Sr1": {"Vzz_1e21_V_per_m2": -6.83, "asymmetry": 0.14, "isotope": "87Sr", "quadrupole_coupling_size_MHz": 50.4, "highest_NQR_line_MHz": 8.38}, "Sr2": {"Vzz_1e21_V_per_m2": -2.86, "asymmetry": 0.4, "isotope": "87Sr", "quadrupole_coupling_size_MHz": 21.1, "highest_NQR_line_MHz": 3.47}, "Ru": {"Vzz_1e21_V_per_m2": 10.1, "asymmetry": 0.88, "isotope": "101Ru", "quadrupole_coupling_size_MHz": 112, "highest_NQR_line_MHz": 30.2}, "O1": {"Vzz_1e21_V_per_m2": 10.5, "asymmetry": 0.41, "Vzz_axis": "towards a neighbouring Ru", "isotope": "17O", "quadrupole_coupling_size_MHz": 6.53, "highest_NQR_line_MHz": 1.9}, "O2": {"Vzz_1e21_V_per_m2": 8.28, "asymmetry": 0.14, "Vzz_axis": "at 22° to its shortest bond (to Ru)", "isotope": "17O", "quadrupole_coupling_size_MHz": 5.13, "highest_NQR_line_MHz": 1.53}, "O3": {"Vzz_1e21_V_per_m2": 8.58, "asymmetry": 0.38, "Vzz_axis": "at 26° to its shortest bond (to Ru)", "isotope": "17O", "quadrupole_coupling_size_MHz": 5.31, "highest_NQR_line_MHz": 1.55}, "O4": {"Vzz_1e21_V_per_m2": 5.88, "asymmetry": 0.63, "Vzz_axis": "towards a neighbouring Ru", "isotope": "17O", "quadrupole_coupling_size_MHz": 3.64, "highest_NQR_line_MHz": 1.02}}}, "ground_state": {"method": "r²SCAN", "program": "dft", "energy_above_hull_meV_per_atom": 14, "magnetic_order": "antiferromagnetic"}, "notes_on_the_results": {"notes": ["By Löwdin's projections, O1's p orbital along the axis of Vzz holds 1.51 electrons, and the two across it 1.74 each on average; O2's p orbital along the axis of Vzz holds 1.47 electrons, and the two across it 1.70 each on average; O3's p orbital along the axis of Vzz holds 1.43 electrons, and the two across it 1.68 each on average. These counts move charge from anions to cations, so they compare only between sites with like neighbours, and to about 0.03 electron. In our tests such counts followed large changes of a gradient, but not always those of about 10%.", "The gradients are those of the magnetic state, whose order, uneven filling of the orbitals or slight distortion can give a site a gradient or an asymmetry that the structure's symmetry forbids. Where it makes a site's atoms differ, the largest is given. Vzz runs from +10.1 to +10.5 at O1. An NQR line leaves out the hyperfine field of that order, which would split it.", "Where the asymmetry is near 1, Vzz's sign and axis say little.", "The remaining notes are on the crystal's structure and ground state.", "In its magnetic order, a distortion shifts atoms by up to 0.01 Å, which is averaged out in the structure that is given.", "Without a U, the gap in r²SCAN of a compound with moments on an open d shell can be several times too narrow.", "The ground state leaves out spin–orbit coupling, which is strong on Ru, and can change or remove the moments, and with them the order and any gap."]}, "run_times": {"this_property": ["r²SCAN single point with electric field gradients (64 atoms, 54 k-points, spin-polarised): 1.9 min on 16 vCPUs (AMD EPYC).", "r²SCAN single point (64 atoms, 54 k-points, spin-polarised): 2.9 min on 16 vCPUs (AMD EPYC).", "Together these used 77 vCPU-minutes."]}}